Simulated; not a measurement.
{"material": "amorphous SiO₂/largely crystalline HfO₂ with an oxide layer of 75% Ta and 25% In", "family": "dipole layers between amorphous silica and largely crystalline hafnia", "design": {"dopant": "In", "codopant": "Ta", "share": 75}, "added_cations_1e14_per_cm2": {"In": 1.81, "Ta": 5.44}, "method": "Learned potentials made this structure. NEP89 quenched the two films, and PET-MAD relaxed them, and then, with every mass set to 25 u, melted the middle of the stack at 5000 K, held it at 3200 K for 4.5 ps, cooled it to 1400 K in 9 ps and then to 100 K, and relaxed it. r²SCAN at 500 eV (PAW, Γ point, dipole correction) then relaxed it for up to 12 steps, towards 0.12 eV/Å. Atoms tagged 0 stayed where the potentials put them, and those tagged 2 moved as one body. The undoped stacks' and crystalline oxides' values were calculated beforehand in the DFT code, with the same PAW files. A threshold shift is the vacuum step of a blank, which is the same stack with a layer of HfO₂, less this stack's.", "check_against_measurements": "This method missed its check: for six elements, differences between mean shifts were 0.32 V off, where 0.25 was allowed and predicting no change gives 0.44. That supports a large change's direction, and not its size. The other quantities are unchecked. No measured shift was compared for In.", "limits": "There is no silicon channel, gate metal or fixed charge, and the layer was put at the interface by hand. The potentials have no explicit long-range electrostatics. PET-MAD's energies favour large dipoles more than r²SCAN's do, so it probably exaggerates differences between layers. The slab's free faces can set its gap. The melt's height is fixed by an assumed volume for each oxide, which the added thickness mostly repeats.", "note": "This is one small glass. Its step scatters from glass to glass by 0.6 to 1.2 V, depending on the layer, so only the mean of many is a prediction. A state's shares are as the DFT code divides it among the atoms, and another division would give other shares.", "zero_of_the_shifts": "The blank only adds HfO₂ to HfO₂, which should shift nothing, yet its vacuum step lies 0.26 ± 0.05 V from that of the stack with no layer, for an unknown cause. So the zero of these shifts is unsure by about that much, and those from the blank were mostly more negative than the measured ones. This layer's mean shift is negative from the blank and positive from the stack with no layer, so the calculation doesn't show which way it moves a threshold.", "threshold_shift_of_all_cells_V": {"mean": -0.148, "standard_error": 0.063, "cells": 125, "mean_from_the_stack_with_no_layer": 0.108}, "r2SCAN": {"vacuum_step_hafnia_less_silica_eV": -1.232, "slab_gap_eV": 3.216, "highest_filled_state_shares": {"O": 0.95, "Si": 0.01, "Hf": 0.02, "Ta": 0.01, "In": 0.01}, "lowest_empty_state_shares": {"O": 0.48, "Si": 0.0, "Hf": 0.03, "Ta": 0.06, "In": 0.42}, "threshold_shift_V": -0.262, "largest_force_left_eV_per_angstrom": 0.754, "dopants": {"In": {"effective_coordination_number": 3.92, "oxygen_bond_angstrom": 2.091, "share_of_its_oxygens_on_Si": 0.0, "share_of_its_oxygens_on_Hf": 0.83}, "Ta": {"effective_coordination_number": 4.57, "oxygen_bond_angstrom": 1.906, "share_of_its_oxygens_on_Si": 0.21, "share_of_its_oxygens_on_Hf": 0.58}}, "Si_O_Si_bridges": 44, "oxygens_on_one_Si": 8, "O_O_bonds": 0}, "HSE06_on_that_structure": {"vacuum_step_hafnia_less_silica_eV": -1.331, "slab_gap_eV": 4.319}, "structure_from_the_learned_potentials": {"cell_angstrom": [10.5, 10.5, 30.0], "elements": "O Si Si O O Si Si O O Si O O Si O O O O O Si O O O O O O O O O Si O O Si O O O Si Si O O O Si O O O Si O O Si O O Si Si Si O Si O O O O Si O O Si Si Si O Si Si O O O O Hf Hf O Hf Hf O O O Hf Hf O O O O O O O O O O Hf O O O Hf Hf Hf O O O O O O Hf O Hf O O O O O O O O O Hf Hf Hf O O O Hf O O O Hf O O Hf Hf Hf O O Hf O O Hf O O Hf O Hf O Ta O O O In Ta O O O O In Ta O O O Ta O O O O O Ta O O Ta", "tags": "10001011111010010011000010101010111011110000100001011100011010100010011012111211221212221212222112122111222112121122222121111112121121222211112211111111111111111111111111", "positions_angstrom": [[0.957, 0.771, 12.456], [2.773, 7.508, 6.278], [5.548, 6.995, 7.082], [3.584, 1.217, 8.023], [0.06, 0.242, 10.031], [3.217, 6.475, 8.788], [10.216, 5.071, 10.814], [1.33, 2.62, 10.513], [4.442, 9.646, 9.544], [7.176, 9.403, 11.016], [8.178, 2.411, 9.57], [2.497, 7.604, 7.878], [1.208, 1.041, 10.88], [8.548, 8.969, 6.12], [0.393, 4.509, 6.857], [8.629, 8.771, 11.407], [6.854, 7.806, 7.594], [10.115, 5.268, 9.22], [3.958, 0.7, 9.498], [6.018, 8.229, 10.837], [9.142, 8.653, 8.69], [6.147, 5.694, 6.32], [2.276, 0.732, 5.891], [8.913, 0.657, 7.657], [1.301, 4.971, 11.227], [10.33, 0.14, 5.513], [1.889, 1.815, 14.748], [8.212, 4.478, 7.564], [1.073, 0.622, 14.084], [4.796, 1.503, 5.741], [9.166, 3.948, 11.328], [2.027, 4.667, 6.81], [3.396, 7.147, 10.28], [6.632, 10.228, 12.283], [5.021, 1.856, 9.985], [0.05, 9.358, 9.111], [5.178, 3.482, 9.719], [2.685, 0.536, 10.483], [7.46, 2.201, 12.2], [0.489, 8.267, 12.656], [6.69, 4.342, 7.021], [7.545, 0.778, 5.397], [4.416, 7.71, 6.126], [2.776, 3.269, 6.401], [6.578, 1.141, 13.06], [5.593, 3.934, 8.163], [2.401, 5.958, 5.842], [9.656, 5.201, 7.672], [9.346, 6.672, 7.061], [7.421, 0.936, 14.451], [8.824, 0.057, 6.125], [2.385, 3.73, 11.143], [10.005, 7.938, 11.408], [0.543, 8.226, 10.16], [1.202, 10.078, 6.218], [2.55, 5.073, 8.298], [4.798, 6.534, 8.442], [9.634, 6.394, 11.521], [3.738, 4.076, 10.232], [6.364, 1.635, 6.154], [6.435, 4.002, 10.631], [6.475, 1.238, 7.736], [7.8, 3.162, 10.97], [3.366, 1.736, 6.508], [7.773, 1.135, 8.719], [0.888, 9.844, 7.808], [4.396, 8.428, 10.648], [8.456, 7.984, 7.386], [6.737, 3.186, 5.909], [2.964, 3.276, 12.548], [7.387, 10.423, 9.763], [1.851, 8.677, 5.625], [4.767, 3.603, 20.366], [4.609, 2.293, 24.177], [6.229, 2.186, 20.834], [7.992, 3.488, 20.508], [9.897, 0.357, 18.913], [2.858, 1.144, 24.602], [6.985, 0.442, 17.086], [7.841, 6.784, 19.156], [2.856, 10.21, 23.074], [6.361, 10.209, 23.072], [3.109, 4.406, 15.026], [4.608, 3.546, 22.596], [6.35, 5.377, 17.138], [6.361, 8.836, 24.542], [9.859, 8.835, 24.554], [8.12, 8.798, 22.591], [2.808, 7.495, 20.787], [2.856, 6.397, 24.603], [4.183, 7.719, 18.707], [4.609, 0.821, 22.787], [9.856, 4.955, 23.078], [8.108, 6.074, 22.783], [6.36, 1.144, 24.6], [2.82, 10.036, 20.977], [1.116, 8.724, 20.493], [4.608, 7.543, 24.174], [2.757, 6.215, 19.211], [1.1, 8.797, 22.591], [8.111, 3.548, 22.594], [10.023, 10.097, 20.889], [6.012, 7.504, 20.416], [6.364, 9.944, 20.994], [1.108, 0.825, 22.785], [2.855, 4.957, 23.081], [4.607, 6.071, 22.788], [1.287, 3.447, 20.39], [6.449, 4.727, 20.918], [6.36, 3.585, 24.549], [2.87, 4.722, 20.9], [8.11, 0.824, 22.782], [0.445, 2.248, 18.958], [6.178, 8.051, 17.21], [1.107, 3.546, 22.598], [2.854, 8.837, 24.542], [6.358, 6.396, 24.601], [8.11, 2.291, 24.176], [6.358, 4.958, 23.078], [7.901, 8.374, 20.543], [4.609, 8.796, 22.591], [2.058, 9.791, 14.362], [4.808, 10.354, 19.042], [6.661, 0.783, 19.409], [9.754, 7.478, 20.735], [1.275, 10.087, 18.919], [9.854, 4.525, 20.935], [8.11, 7.543, 24.174], [0.558, 4.429, 16.122], [9.854, 3.583, 24.552], [9.905, 3.347, 17.34], [3.644, 2.632, 14.298], [1.105, 7.544, 24.175], [1.067, 4.809, 18.959], [9.855, 6.392, 24.603], [9.859, 10.205, 23.076], [9.858, 1.14, 24.603], [1.106, 6.072, 22.787], [4.431, 8.829, 20.482], [8.182, 3.32, 16.226], [5.266, 3.041, 15.587], [9.835, 6.084, 19.258], [2.858, 3.586, 24.553], [1.107, 2.29, 24.18], [3.626, 0.518, 16.658], [9.707, 7.928, 16.223], [8.742, 4.259, 18.71], [9.532, 1.361, 17.054], [9.891, 9.438, 17.244], [2.909, 0.786, 18.588], [1.916, 5.665, 15.599], [8.478, 1.72, 19.684], [3.073, 2.443, 19.818], [2.823, 6.822, 14.092], [3.636, 8.812, 12.068], [5.154, 9.768, 16.956], [8.485, 0.217, 15.797], [5.065, 1.539, 13.354], [8.083, 9.744, 19.128], [5.925, 2.734, 18.5], [5.957, 6.716, 18.506], [4.624, 5.225, 19.068], [0.987, 7.334, 18.963], [8.297, 8.825, 15.298], [10.116, 0.344, 14.694], [9.426, 6.451, 17.235], [6.45, 3.548, 16.852], [0.665, 7.318, 15.245], [2.702, 6.182, 17.12], [2.254, 8.325, 13.257]]}, "structure_after_r2SCAN": {"cell_angstrom": [10.5, 10.5, 30.0], "elements": "O Si Si O O Si Si O O Si O O Si O O O O O Si O O O O O O O O O Si O O Si O O O Si Si O O O Si O O O Si O O Si O O Si Si Si O Si O O O O Si O O Si Si Si O Si Si O O O O Hf Hf O Hf Hf O O O Hf Hf O O O O O O O O O O Hf O O O Hf Hf Hf O O O O O O Hf O Hf O O O O O O O O O Hf Hf Hf O O O Hf O O O Hf O O Hf Hf Hf O O Hf O O Hf O O Hf O Hf O Ta O O O In Ta O O O O In Ta O O O Ta O O O O O Ta O O Ta", "tags": "10001011111010010011000010101010111011110000100001011100011010100010011012111211221212221212222112122111222112121122222121111112121121222211112211111111111111111111111111", "positions_angstrom": [[1.0, 0.827, 12.449], [2.773, 7.508, 6.278], [5.548, 6.995, 7.082], [3.584, 1.217, 8.023], [0.101, 0.25, 10.038], [3.217, 6.475, 8.788], [10.265, 5.101, 10.82], [1.465, 2.636, 10.592], [4.509, 9.66, 9.525], [7.236, 9.448, 11.081], [8.194, 2.443, 9.517], [2.497, 7.604, 7.878], [1.268, 1.049, 10.876], [8.548, 8.969, 6.12], [0.393, 4.509, 6.857], [8.699, 8.808, 11.449], [6.854, 7.806, 7.594], [10.115, 5.268, 9.22], [3.995, 0.705, 9.491], [6.062, 8.295, 10.896], [9.142, 8.653, 8.69], [6.147, 5.694, 6.32], [2.276, 0.732, 5.891], [8.913, 0.657, 7.657], [1.337, 4.978, 11.258], [10.33, 0.14, 5.513], [1.936, 2.077, 14.654], [8.212, 4.478, 7.564], [1.33, 0.754, 14.045], [4.796, 1.503, 5.741], [9.191, 3.982, 11.305], [2.027, 4.667, 6.81], [3.433, 7.171, 10.265], [6.748, 10.285, 12.375], [5.019, 1.897, 9.992], [0.05, 9.358, 9.111], [5.189, 3.525, 9.721], [2.718, 0.5, 10.455], [7.393, 2.274, 12.087], [0.612, 8.368, 12.603], [6.69, 4.342, 7.021], [7.545, 0.778, 5.397], [4.416, 7.71, 6.126], [2.776, 3.269, 6.401], [6.721, 1.226, 13.102], [5.593, 3.934, 8.163], [2.401, 5.958, 5.842], [9.656, 5.201, 7.672], [9.346, 6.672, 7.061], [7.83, 1.249, 14.324], [8.824, 0.057, 6.125], [2.48, 3.779, 11.242], [10.078, 7.972, 11.422], [0.559, 8.214, 10.128], [1.202, 10.078, 6.218], [2.55, 5.073, 8.298], [4.798, 6.534, 8.442], [9.702, 6.428, 11.544], [3.771, 4.139, 10.248], [6.364, 1.635, 6.154], [6.473, 4.088, 10.565], [6.475, 1.238, 7.736], [7.822, 3.233, 10.895], [3.366, 1.736, 6.508], [7.773, 1.135, 8.719], [0.888, 9.844, 7.808], [4.433, 8.451, 10.651], [8.456, 7.984, 7.386], [6.737, 3.186, 5.909], [3.159, 3.418, 12.64], [7.425, 10.46, 9.812], [1.851, 8.677, 5.625], [5.064, 4.483, 20.176], [4.921, 3.198, 23.988], [6.554, 3.074, 20.583], [8.298, 4.345, 20.328], [10.212, 1.181, 18.757], [3.17, 2.049, 24.412], [7.234, 1.162, 16.956], [8.137, 7.699, 18.884], [3.168, 11.115, 22.884], [6.673, 11.114, 22.882], [3.197, 4.448, 15.424], [4.921, 4.451, 22.406], [6.503, 6.202, 16.883], [6.673, 9.741, 24.352], [10.171, 9.74, 24.364], [8.432, 9.703, 22.401], [3.115, 8.373, 20.62], [3.168, 7.302, 24.413], [4.453, 8.554, 18.516], [4.921, 1.726, 22.597], [10.168, 5.86, 22.888], [8.42, 6.979, 22.593], [6.672, 2.049, 24.411], [3.132, 10.923, 20.785], [1.444, 9.593, 20.305], [4.92, 8.448, 23.984], [3.057, 7.054, 19.044], [1.412, 9.702, 22.401], [8.423, 4.453, 22.404], [10.378, 11.028, 20.708], [6.295, 8.361, 20.194], [6.612, 10.828, 20.787], [1.42, 1.73, 22.595], [3.167, 5.862, 22.891], [4.919, 6.976, 22.598], [1.582, 4.322, 20.224], [6.782, 5.596, 20.72], [6.672, 4.49, 24.359], [3.177, 5.594, 20.727], [8.423, 1.729, 22.592], [0.727, 3.076, 18.815], [6.346, 8.897, 16.958], [1.419, 4.451, 22.408], [3.166, 9.742, 24.352], [6.67, 7.301, 24.411], [8.423, 3.196, 23.986], [6.67, 5.862, 22.888], [8.161, 9.22, 20.355], [4.922, 9.701, 22.401], [2.482, 10.055, 14.221], [5.04, 11.203, 18.769], [6.914, 1.632, 19.177], [10.038, 8.387, 20.524], [1.62, 10.948, 18.702], [10.157, 5.413, 20.764], [8.422, 8.448, 23.984], [0.634, 5.07, 16.01], [10.166, 4.488, 24.362], [10.024, 4.036, 17.236], [3.823, 2.777, 14.467], [1.417, 8.449, 23.985], [1.369, 5.677, 18.834], [10.167, 7.297, 24.413], [10.171, 11.11, 22.886], [10.17, 2.045, 24.413], [1.418, 6.977, 22.597], [4.717, 9.694, 20.278], [8.321, 4.023, 16.156], [5.62, 3.743, 15.198], [10.135, 6.947, 19.089], [3.17, 4.491, 24.364], [1.42, 3.195, 23.99], [3.979, 1.594, 16.378], [10.187, 8.678, 16.083], [9.008, 5.166, 18.57], [9.841, 2.023, 16.795], [10.145, 10.08, 17.294], [3.183, 1.727, 18.363], [2.238, 6.017, 15.571], [8.722, 2.649, 19.258], [3.365, 3.331, 19.647], [3.012, 6.756, 13.903], [3.644, 8.845, 12.041], [5.373, 10.64, 16.681], [8.76, 0.703, 15.811], [5.259, 1.51, 13.696], [8.371, 10.635, 19.016], [6.015, 3.524, 18.224], [6.245, 7.567, 18.258], [4.949, 6.098, 18.927], [1.315, 8.192, 18.783], [8.545, 9.274, 15.39], [10.494, 0.233, 14.8], [9.881, 7.2, 17.055], [6.569, 4.351, 16.599], [1.158, 7.911, 15.1], [3.046, 6.797, 16.985], [2.324, 8.392, 13.332]]}, "run_times": ["melt and quench of 2 cells with the learned potential PET-MAD, 64 runs (170 atoms): 2,376 to 5,275 s each on 4 vCPUs (AMD EPYC, Intel Xeon).", "r²SCAN relaxation, 128 runs (170 atoms): 103 to 959 s each on 16 vCPUs (AMD EPYC, Intel Xeon).", "HSE06 single point, 4 runs (170 atoms): 453 to 756 s each on 16 vCPUs (AMD EPYC, Intel Xeon)."]}